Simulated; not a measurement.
{"formula": "ZnWO3F2", "space_group": "Cmcm", "property": "point defect", "of": {"defect": "O vacancy", "site": ["O", "8f", 0, 0.157, 0.11]}, "method": {"name": "r²SCAN supercell at one k-point, searched from several starting structures in PBEsol, corrected for its size, and set against HSE06's band edges", "program": "VASP 6.6.1, with our DFT code for the band edges and the permittivity, and pydefect 0.10.1 for the correction", "known_error": "Seven anion vacancies' levels were 0.6 eV from measured ones on average; formation energies were 0.5 eV off for Schottky and Frenkel pairs, nearly all in halides, and a like calculation of neutral oxygen vacancies was 0.8 eV off."}, "notes": ["The band edges are HSE06's, by our DFT code, 5.0 eV apart. Aligned by the mean electrostatic potential, HSE06's valence-band top lies 0.82 eV below r²SCAN's, and its conduction-band bottom 0.42 eV above r²SCAN's, whose gap is 3.81 eV with the supercell's settings. These values leave out spin–orbit coupling, which narrows the ground state's gap by 0.03 eV. Unless it is said below, a deep level stays put while those edges move, so its depth changes by that edge's shift.", "Only the nearest neighbours are listed, so longer bonds may be left out.", "The remaining notes are on the crystal's structure and ground state.", "In a wide-gap oxide of Ti, V, Nb, Ta, Mo or W, the gap in r²SCAN is typically 0 to 15% below the measured edge of absorption, by our tests."], "caution": "Some of these results are doubtful; see the notes after them.", "structure": {"cell": {"a": 3.655, "b": 10.042, "c": 9.627}, "sites": [["Zn", "4a", 0, 0, 0], ["W", "4c", 0, 0.2686, 0.25], ["O", "4c", 0, 0.8136, 0.25], ["O", "8f", 0, 0.157, 0.11], ["F", "8f", 0, 0.4296, 0.1095]], "relaxed_in": "r²SCAN", "starting_structure": "a calculated one from the Open Quantum Materials Database"}, "values": {"stable_charges": null, "transition_levels": null, "formation_energy_with_fermi_level_at_valence_band_top_eV": null, "formation_energy_with_fermi_level_in_mid_gap_eV": null}, "ground_state": {"method": "r²SCAN", "program": "our DFT code", "energy_above_hull_meV_per_atom": 14, "magnetic_order": "none"}, "notes_on_the_results": {"notes": ["Charges from +2 to 0 were calculated, in a supercell of 70 atoms whose images lie 9.6 Å apart. There, at one mean-value k-point, away from Γ, VASP relaxed seven defect structures with PBEsol, and then, with r²SCAN, the best at each charge that the defect held. A relaxation stops, often at its first step in the second functional, once it is predicted to gain under 4 meV more in the first or 8 meV in the second, and that gain is counted. One that runs out of steps may have up to 50 meV left. The size correction (after Kumagai and Oba) uses a static permittivity of 9 to 62 by axis. Of two sites it is on the one that is lowest at a charge of +2, by 0.84 eV in PBEsol. Its other charges were started only there, and on another site its levels may differ.", "The defect's levels aren't settled, since at a charge of +1 and 0 the whole cell rearranged. Started from the same rearrangement, the perfect supercell gains nothing that matters in PBEsol, so the rearrangement is the defect's own, and reaches too far for this cell.", "The study goes on without counting those runs of the defect, so none of the numbers below is settled. That leaves no calculated state at a charge of 0, though one there may be stable. It may lie far lower, so any formation energy below may be far too high, and any charge beyond those that were calculated is a guess. As the Fermi level rises through the gap, the defect's charge goes from +2 to +1, then 0. (+2/+1) lies 3.79 eV above the valence-band top and 1.25 eV below the conduction-band bottom: its electron traps itself on a single W (one with 2 F and 3 O neighbours). That comes from the closed shell's own orbital, counted from the band edge, which avoids the self-interaction that spreads such a carrier. This level moves with that edge, so HSE06's shift is no part of its depth. (+1/0) isn't settled: at a charge of 0, a state that holds its electron may be missing. It isn't known whether the defect can turn negative.", "At a charge of +2, one O atom nearby moves 1.0 Å, to lie between two empty sites, and then has 1 W at 1.78 Å, while one other O atom moves 1.0 Å towards the site. At a charge of +1 the defect has the trapped electron. 75% of its orbital is on one W, with 8% on one F nearby. The W's 3 bonds to O, of 1.76 to 1.79 Å, lengthen by between 0.00 and 0.06 Å, and its 2 bonds to F, of 1.88 to 2.10 Å, lengthen by 0.04 Å.", "Formation energy, not settled: −0.38 eV with the Fermi level in mid-gap (−5.42 eV at the valence-band top and 3.37 eV or less at the conduction-band bottom), under the conditions of growth that favour the defect most, with a chemical potential, counted from the element at 0 K, of −2.29 eV for O, in equilibrium with solid WO₃ from the Materials Project and solid W₉O₂₆ (structure by analogy). Under the conditions that favour it least, it costs 1.19 eV more. Where the energy is below zero, the defect would form until it had moved the Fermi level. These energies put the crystal 14 meV per atom above its competing phases of other formulas, which is within the functional's error, so it is taken as level with them, which narrows the chemical potentials' range or fixes them.", "At a charge of +1 the defect can capture a hole from the valence-band top, which frees 3.79 eV. Its luminescence isn't settled, since its levels aren't, so these numbers are only for information. The atoms then move, by 13.0 amu^½ Å in mass-weighted distance, and give 2.20 eV to phonons, so the emission peaks at 1.58 eV. Of that relaxation, 0.67 eV is the correction for the cell's size, mostly for the ions' polarisation beyond it. The motion and its forces are only those within the cell. By the forces that set off that motion, the phonons' mean energy is 46 meV, and so the Huang–Rhys factor is 48. That makes the band 0.75 eV wide at half its height in the cold, and 0.89 eV at 300 K. The two states' parabolas cross 0.28 eV up, which is the classical barrier to capture without light. Any error in HSE06's gap passes into these energies.", "At a charge of +1 and 0 at least one starting structure didn't settle, or rearranged the whole cell, and is left out.", "These further numbers aren't settled. A state at a charge of 0 isn't counted, since the whole cell rearranged. If it is counted, then by r²SCAN's own states, at +2 and 0, without the trapped one, (+2/0) lies 0.99 eV below the conduction-band bottom.", "The remaining notes are on the crystal's structure and ground state.", "The crystal's relaxation began in space group P2_1/m with 14 atoms in the primitive cell, and ended within 0.03 Å of the higher symmetry of space group Cmcm."]}, "run_times": {"this_property": ["Our DFT code, r²SCAN single point, 2 runs (14 atoms): 8 s (60 k-points) and 16 s (234 k-points) on 4 vCPUs (AMD EPYC).", "Our DFT code, HSE06 single point with band energies (14 atoms, 30 k-points, bands at 7 k-points): 61 s on 16 vCPUs (AMD EPYC).", "Our DFT code, r²SCAN single point with band energies (14 atoms, 108 k-points, bands at 4 k-points): 12 s on 4 vCPUs (AMD EPYC).", "Our DFT code, r²SCAN DFPT Γ-point phonons, permittivity and Born charges with their ground state (14 atoms, 60 k-points, further k-points of its own for the field's response): 36 s on 16 vCPUs (AMD EPYC).", "pydefect, finite-size charge corrections, 8 runs: 2 to 4 s each on 4 vCPUs, summing to 20 s.", "Its runs, timed or not, include those on the perfect crystal, and any on an element, but not those behind its hull of competing phases."]}}